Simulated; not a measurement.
{"formula": "Cu(HSeO3)2·2H2O", "space_group": "P2_1/c", "property": "orbital make-up of the electronic states", "method": {"name": "r²SCAN+U+rVV10 (U = 3 eV on Cu), with Löwdin's projections of the states", "program": "our DFT code", "known_error": "In our tests on eleven compounds of Cr to Ni, VASP's U, which acts on other orbitals than our DFT code's, gave the d states 1 to 9 points more of the valence edge, in one made the lowest empty state another band's, and moved the d states' centre up by up to 0.4 eV and the anion's p down by up to 0.6 in the five where those were compared, while another choice of orbitals often changes a share by 10 to 60% of itself."}, "notes": ["Our DFT code projects the states on free atoms' orbitals, made orthogonal by Löwdin's method, and our own script averages over energy, so counts and shares are approximate.", "A shell's centre is the mean energy of the middle 80% of its filled states, over all its element's atoms, and its marks are the means around their 10% and 90% points. Its count includes its share of the bonds, so a formally empty shell has one too.", "What a shell has below the lowest energy that is counted, as in the 2s bands of N, O and F, is left out, so its count can be short.", "Energies are from the valence-band top, and states are counted down to −12 eV. A shell may have gaps between its marks, so its centre is a mean and needn't be a level. Weight in a distant band can pull a mark far out, and the centre too.", "The U lowers the filled states of the shell that it acts on and raises the empty ones, so these figures depend on its size.", "The shares of the highest filled and the lowest empty state are means over any states that are degenerate with them. Those within 0.3 eV can differ, since a flatter band nearby can outweigh that state.", "The rest of the states lies in shells that aren't named, such as most elements' outer s, or in no orbital, as between the atoms. Most metals' empty p shells aren't projected on, so their neighbours' counts and shares take in part of that weight.", "These states are calculated without spin–orbit coupling, which would split Se 4p.", "The remaining notes are on the crystal's structure and ground state.", "In our tests on ten oxides and oxychlorides of divalent Cu, the gap in r²SCAN with a U missed measured ones by 0.4 eV on average, and was from 1.0 too narrow to 0.4 too wide.", "r²SCAN+U+rVV10 can choose the wrong magnetic order, or give one to a crystal that really has none."], "caution": "The crystal's structure or ground state is in some doubt; see the notes after the results.", "structure": {"cell": {"a": 6.177, "b": 6.081, "c": 9.073, "beta": 91.03}, "sites": [["Cu", "2a", 0, 0, 0], ["H", "4e", 0.2266, 0.0428, 0.4652], ["H", "4e", 0.3512, 0.2016, 0.5724], ["H", "4e", 0.4107, 0.2289, 0.8377], ["Se", "4e", 0.2395, 0.7275, 0.242], ["O", "4e", 0.1051, 0.5383, 0.7004], ["O", "4e", 0.2098, 0.7231, 0.4269], ["O", "4e", 0.2728, 0.1952, 0.4777], ["O", "4e", 0.5092, 0.6668, 0.7488]], "relaxed_in": "r²SCAN+U+rVV10 (U = 3 eV on Cu)", "starting_structure": "a calculated one from the Materials Project"}, "values": {"filled_shells": {"Cu 3d": {"electrons_per_atom": 9.2, "centre_eV": -3.13, "lower_mark_eV": -5.3, "upper_mark_eV": -1.0}, "H 1s": {"electrons_per_atom": 0.4, "centre_eV": -7.31, "lower_mark_eV": -8.5, "upper_mark_eV": -4.3}, "Se 4p": {"electrons_per_atom": 2.1, "centre_eV": -5.17, "lower_mark_eV": -7.6, "upper_mark_eV": -1.3}, "O 2p": {"electrons_per_atom": 4.9, "centre_eV": -3.57, "lower_mark_eV": -7.6, "upper_mark_eV": -1.0}}, "shares_within_0.3_eV_of_the_valence_band_top_percent": {"O 2p": 74, "Cu 3d": 14, "Se 4p": 4, "the rest": 8}, "shares_within_0.3_eV_of_the_conduction_band_bottom_percent": {"Cu 3d": 68, "O 2p": 24, "Se 4p": 2, "the rest": 6}, "shares_of_the_highest_filled_state_percent": {"O 2p": 69, "Cu 3d": 9, "Se 4p": 9, "the rest": 12}, "shares_of_the_lowest_empty_state_percent": {"Cu 3d": 68, "O 2p": 23, "Se 4p": 2, "the rest": 6}}, "ground_state": {"method": "r²SCAN+U+rVV10", "program": "our DFT code", "energy_above_hull_meV_per_atom": 0, "magnetic_order": "antiferromagnetic"}, "notes_on_the_results": {"notes": ["The remaining notes are on the crystal's structure and ground state.", "The electrons with a U may settle in several states, and this is the lowest that a search found in this cell."]}, "run_times": {"this_property": ["Our DFT code, r²SCAN+U+rVV10 single point with density of states (34 atoms, 48 k-points, 486-point k-mesh for the density of states, spin-polarised): 2.4 min on 16 vCPUs (AMD EPYC)."]}}